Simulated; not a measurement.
{"formula": "SrYInBr6", "space_group": "P-31c", "property": "electric field gradients and quadrupole couplings", "method": {"name": "r²SCAN+rVV10", "program": "dft", "known_error": "In our tests on 74 crystals, 83 quadrupole couplings of various elements lay typically 10% from the measured ones, and within 25% four times in five, though small ones can be far off."}, "notes": ["The gradients are for atoms at rest. Vzz is the tensor's principal value of largest size. A coupling is the size of eQVzz/h, for the isotope's tabulated quadrupole moment Q (Stone, IAEA, INDC(NDS)-0833, 2021).", "Spin–orbit coupling is left out, which can move the gradients at and beside In. In our tests it moved some heavy elements' by next to nothing, and Bi's in Bi₂Se₃ by over half.", "The remaining notes are on the crystal's structure and ground state.", "The gap of a halide in r²SCAN+rVV10 is typically 25 to 35% too narrow, by our tests."], "caution": "Some of these results are doubtful; see the notes after them.", "structure": {"cell": {"a": 7.595, "c": 13.278}, "sites": [["Sr", "2c", "1/3", "2/3", 0.25], ["Y", "2d", "2/3", "1/3", 0.25], ["In", "2b", 0, 0, 0], ["Br", "12i", 0.0237, 0.377, 0.6277]], "relaxed_in": "r²SCAN+rVV10", "starting_structure": "a calculated one from the Alexandria database"}, "values": {"sites": {"Sr": {"Vzz_1e21_V_per_m2": 1.63, "asymmetry": 0.0, "isotope": "87Sr", "quadrupole_coupling_size_MHz": 12.0, "highest_NQR_line_MHz": 2.0}, "Y": {"Vzz_1e21_V_per_m2": -0.062, "asymmetry": 0.0}, "In": {"Vzz_1e21_V_per_m2": 0.8, "asymmetry": 0.0, "isotope": "115In", "quadrupole_coupling_size_MHz": 15.0, "highest_NQR_line_MHz": 2.49}, "Br": {"Vzz_1e21_V_per_m2": -8.79, "asymmetry": 0.9, "Vzz_axis": "at 83° to its shortest bond (to Y)", "isotope": "79Br", "quadrupole_coupling_size_MHz": 65.6, "highest_NQR_line_MHz": 37.0}}}, "ground_state": {"method": "r²SCAN+rVV10", "program": "dft", "energy_above_hull_meV_per_atom": 44, "magnetic_order": "none"}, "notes_on_the_results": {"notes": ["By Löwdin's projections, Br's p orbital along the axis of Vzz holds 1.87 electrons, and the two across it 1.78 each on average. These counts move charge from anions to cations, so they compare only between sites with like neighbours, and to about 0.03 electron. In our tests an imbalance of under 0.2 electron followed the gradient poorly.", "Where the asymmetry is near 1, Vzz's sign and axis say little."]}, "run_times": {"this_property": ["r²SCAN+rVV10 single point with electric field gradients (18 atoms, 75 k-points): 8 s on 16 vCPUs (Intel Xeon).", "r²SCAN+rVV10 single point (18 atoms, 75 k-points): 14 s on 16 vCPUs (Intel Xeon).", "Together these used 5.9 vCPU-minutes."]}}